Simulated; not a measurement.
{"formula": "AgAuTe2", "space_group": "P4/mmm", "property": "electric field gradients and quadrupole couplings", "method": {"name": "r²SCAN", "program": "dft", "known_error": "In our tests on 74 crystals, 83 quadrupole couplings of various elements lay typically 10% from the measured ones, and within 25% four times in five, though small ones can be far off."}, "notes": ["Spin–orbit coupling is left out, which can move the gradients at and beside Au and Te. In our tests it moved some heavy elements' by next to nothing, and Bi's in Bi₂Se₃ by over half."], "caution": "Some of these results are doubtful; see the notes after them.", "values": {"sites": null}, "structure": {"cell": {"a": 4.097, "c": 5.793}, "sites": [["Ag", "1a", 0, 0, 0], ["Au", "1d", 0.5, 0.5, 0.5], ["Te", "1b", 0, 0, 0.5], ["Te", "1c", 0.5, 0.5, 0]], "relaxed_in": "r²SCAN", "starting_structure": "a calculated one from the Alexandria database"}, "ground_state": {"method": "r²SCAN", "program": "dft", "energy_above_hull_meV_per_atom": 79, "magnetic_order": "none"}, "notes_on_the_results": {"notes": ["The gradients are for atoms at rest. Vzz is the tensor's principal value of largest size, in 10²¹ V/m², and η its asymmetry. C_Q is the size of eQVzz/h, for ¹⁹⁷Au, which has spin 3/2 and Q = +547 mb (Stone, IAEA, INDC(NDS)-0833, 2021). A site's number counts its element's sites in the structure's order. None is given as a value, since a gradient at Au didn't settle.", "The gradient at Au didn't settle, since its Vzz of about −0.14 changes by 0.25 on a coarser mesh of k-points.", "Vzz at other sites: Ag −0.16, Te1 −21.5, Te2 +20.4. Vzz at Ag is unsure, since it changes much with the k-points.", "At another element's site that isn't called unsure, a coarser mesh of k-points may change the gradient by up to a quarter, or by 0.04 × 10²¹ V/m² where it is small."]}, "run_times": {"this_property": ["r²SCAN single point with electric field gradients (4 atoms, 10,108 k-points, 800 eV cutoff): 19 s on 16 vCPUs (AMD EPYC).", "r²SCAN single point with electric field gradients (4 atoms, 3,920 k-points, 800 eV cutoff): 88 s on 4 vCPUs (Intel Xeon).", "Together these used 11 vCPU-minutes."]}}